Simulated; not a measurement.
{"formula": "Pd12Sn3Si", "space_group": "P4/mmm", "property": "plasma frequency and Fermi velocity", "method": {"name": "r²SCAN", "program": "The DFT code and BoltzTraP2 26.3.1", "known_error": "In our tests on 28 metals, its plasma frequencies missed the measured ones by 13% in the median and were mostly too high, most of all in the magnets Fe and FeSn, at 1.7 and 2.6 times the measured."}, "notes": ["BoltzTraP2 interpolated the bands from 1356 irreducible k-points. The sums over the Fermi surface are at 300 K, without spin–orbit coupling. The plasma frequency is Drude's, unscreened. All electrons are taken to have one mean free path λ, which isn't calculated. Correlations that make electrons heavier are left out."], "structure": {"cell": {"a": 3.97, "c": 15.795}, "sites": [["Pd", "1a", 0, 0, 0], ["Pd", "1b", 0, 0, 0.5], ["Pd", "2g", 0, 0, 0.256], ["Pd", "4i", 0, 0.5, 0.1278], ["Pd", "4i", 0, 0.5, 0.385], ["Sn", "1c", 0.5, 0.5, 0], ["Sn", "2h", 0.5, 0.5, 0.2554], ["Si", "1d", 0.5, 0.5, 0.5]], "relaxed_in": "r²SCAN", "starting_structure": "a calculated one from the Alexandria database"}, "values": {"plasma_frequency_eV": 1.85, "rms_fermi_velocity_1e5_m_per_s": 2.76, "resistivity_times_mean_free_path_1e-16_ohm_m2": 50.1, "lowest_plasma_frequency_eV": 1.82, "highest_plasma_frequency_eV": 1.86, "resistivity_times_mean_free_path_along_best_axis_1e-16_ohm_m2": 49.7, "resistivity_times_mean_free_path_along_worst_axis_1e-16_ohm_m2": 50.3}, "ground_state": {"method": "r²SCAN", "program": "dft", "energy_above_hull_meV_per_atom": 60, "magnetic_order": "none"}, "notes_on_the_results": {"notes": ["The plasma frequency is 1.86 eV in the ab plane and 1.82 along c, with a root mean square of 1.85. On their own k-mesh, these sums have 0.27 states per eV and atom at the Fermi level.", "The resistivity times λ is 50.3 × 10⁻¹⁶ Ω m² in the ab plane and 49.7 along c, with a harmonic mean of 50.1."]}, "run_times": {"this_property": ["r²SCAN single point with band energies, 11 runs (16 atoms, 196 k-points): from 10 s (bands at 44 k-points) to 51 s (bands at 320 k-points) on 16 vCPUs (Intel Xeon), summing to 6.0 min.", "BoltzTraP2, band interpolation and Boltzmann transport, 5 runs (16 atoms, 12 bands): from 3 s (98 irreducible k-points) to 15 s (1,356 irreducible k-points) on 4 vCPUs (AMD EPYC), summing to 30 s.", "Together these used 99 vCPU-minutes."]}}